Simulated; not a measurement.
{"material": "amorphous SiO₂/largely crystalline HfO₂ with an oxide layer of 50% Ba and 50% Mg, at 10.9×10¹⁴ cations/cm²", "family": "thinner and thicker dipole layers between amorphous silica and largely crystalline hafnia", "design": {"dopant": "Ba", "codopant": "Mg", "share": 50, "cations": 12}, "added_cations_1e14_per_cm2": {"Ba": 5.44, "Mg": 5.44}, "method": "Learned potentials made this structure. NEP89 quenched the two films, and PET-MAD relaxed them, and then, with every mass set to 25 u, melted the middle of the stack at 5000 K, held it at 3200 K for 4.5 ps, cooled it to 1400 K in 9 ps and then to 100 K, and relaxed it. r²SCAN at 500 eV (PAW, Γ point, dipole correction) then relaxed it for up to 12 steps, towards 0.12 eV/Å. Atoms tagged 0 stayed where the potentials put them, and those tagged 2 moved as one body. The undoped stacks' and crystalline oxides' values were calculated beforehand in the DFT code, with the same PAW files. A threshold shift is the vacuum step of a blank, which is the same stack with a layer of HfO₂, less this stack's. The blank's layer has as many cations as this one. What HSE06 adds to the blank is taken from a blank with eight. No cell was tested for whether bonds still join the silica to the hafnia.", "check_against_measurements": "At this dose the method failed its check. With La, Al and Y, mean shifts from the blank were 0.37 V off, where predicting no shift gives 0.29, though the three came out in the measured order. From the stack with no layer, which wasn't the check's zero, they were 0.20 V off. The measured values were interpolated or scaled from other doses, and the other elements and quantities are unchecked at this one. No measured shift was compared for Ba. Measured with Mg alone, in other stacks: −0.2 V (Ritzenthaler et al., ICICDT 2015) and −0.5 V (Sato et al., VLSI Symposium 2008), both at unknown doses.", "limits": "There is no silicon channel, gate metal or fixed charge, and the layer was put at the interface by hand. The potentials have no explicit long-range electrostatics. PET-MAD's energies favour large dipoles more than r²SCAN's do, so it probably exaggerates differences between layers. The slab's free faces can set its gap. The melt's height is fixed by an assumed volume for each oxide, which the added thickness mostly repeats.", "note": "This is one small glass. Its step scatters from glass to glass by 0.6 to 1.2 V, depending on the layer, so only the mean of many is a prediction. A state's shares are as the DFT code divides it among the atoms, and another division would give other shares.", "zero_of_the_shifts": "The blank only adds HfO₂ to HfO₂, which should shift nothing, yet its vacuum step lies 0.41 ± 0.05 V from that of the stack with no layer, for an unknown cause. So the zero of these shifts is unsure by about that much, and those from the blank were mostly more negative than the measured ones.", "threshold_shift_of_all_cells_V": {"mean": -1.386, "standard_error": 0.094, "cells": 127, "mean_from_the_stack_with_no_layer": -0.976}, "r2SCAN": {"vacuum_step_hafnia_less_silica_eV": -0.368, "slab_gap_eV": 3.527, "highest_filled_state_shares": {"O": 0.94, "Si": 0.0, "Hf": 0.04, "Ba": 0.02, "Mg": 0.0}, "lowest_empty_state_shares": {"O": 0.61, "Si": 0.1, "Hf": 0.01, "Ba": 0.19, "Mg": 0.09}, "threshold_shift_V": -1.305, "largest_force_left_eV_per_angstrom": 0.097, "dopants": {"Ba": {"effective_coordination_number": 5.16, "oxygen_bond_angstrom": 2.708, "share_of_its_oxygens_on_Si": 0.67, "share_of_its_oxygens_on_Hf": 0.37}, "Mg": {"effective_coordination_number": 4.01, "oxygen_bond_angstrom": 2.014, "share_of_its_oxygens_on_Si": 0.8, "share_of_its_oxygens_on_Hf": 0.15}}, "Si_O_Si_bridges": 39, "oxygens_on_one_Si": 18, "O_O_bonds": 0}, "structure_from_the_learned_potentials": {"cell_angstrom": [10.5, 10.5, 30.0], "elements": "O O O O O Si Si O Si Si Si Si O O O O O O Si O O O Si O Si Si O Si Si O O O O O O Si O O O O Si O O O O Si Si Si O O O Si Si Si O O O O O O O Si O O O Si O O Si Si O O Hf O O O Hf Hf O O O O Hf O O Hf O O Hf O Hf O O O Hf O O O O O Hf Hf O O O O O O O Hf O O O O O O O Hf Hf Hf Hf O O O O O Hf O O Hf Hf O O Hf Hf O O Hf Hf O Hf Hf O O Ba O Mg Ba Mg O Ba Mg O O Ba O Ba O O O O Mg Ba O O O Mg Mg", "tags": "000111011101001011000011101100111010001100010100101011000010011110001111122112112121112111222211122221122222211211121122211122222212112112111221111111111111111111111111", "positions_angstrom": [[0.65, 7.372, 8.641], [7.923, 1.244, 8.87], [8.606, 9.774, 5.857], [0.007, 3.956, 11.934], [2.922, 0.164, 11.188], [7.986, 6.745, 9.969], [7.054, 9.508, 6.3], [10.045, 6.392, 12.784], [8.104, 2.838, 9.232], [7.96, 4.255, 14.313], [3.577, 5.791, 7.232], [3.235, 6.956, 11.468], [9.646, 9.429, 8.165], [1.666, 3.479, 5.305], [8.948, 8.065, 10.18], [0.365, 2.667, 7.403], [9.595, 2.902, 9.815], [2.335, 5.661, 11.176], [6.63, 6.561, 7.035], [2.725, 1.775, 6.927], [2.504, 6.864, 6.633], [7.392, 6.573, 8.48], [0.142, 9.286, 16.026], [0.623, 9.374, 10.484], [6.595, 1.565, 14.001], [6.426, 0.661, 8.607], [3.801, 7.861, 10.335], [9.395, 5.192, 11.952], [10.016, 9.482, 6.597], [9.395, 3.806, 5.532], [6.931, 3.345, 10.234], [9.006, 5.524, 10.403], [2.57, 7.882, 12.747], [0.58, 0.2, 6.414], [7.6, 5.532, 15.2], [1.262, 1.297, 7.416], [8.175, 3.65, 7.845], [7.003, 2.709, 5.606], [5.645, 1.644, 12.674], [6.83, 6.794, 11.06], [0.353, 3.848, 6.256], [1.536, 0.612, 8.845], [5.041, 6.431, 7.324], [4.014, 7.837, 14.999], [3.737, 4.37, 6.486], [2.604, 7.728, 15.958], [5.783, 1.675, 5.915], [3.136, 2.977, 5.921], [5.78, 0.758, 15.139], [4.432, 2.27, 5.188], [1.307, 1.918, 14.762], [7.929, 3.869, 6.259], [2.913, 4.587, 10.047], [1.523, 0.266, 10.447], [6.676, 9.743, 7.873], [6.801, 7.912, 6.13], [5.627, 1.62, 7.55], [6.175, 0.134, 5.474], [1.838, 9.184, 15.767], [0.434, 5.36, 6.873], [0.163, 8.031, 6.18], [10.278, 8.557, 9.36], [4.331, 4.029, 10.616], [9.411, 3.619, 14.664], [0.68, 1.435, 11.255], [0.928, 6.899, 7.086], [2.892, 5.455, 8.664], [7.207, 5.324, 6.148], [4.174, 7.845, 13.405], [0.386, 2.931, 10.71], [1.756, 3.446, 9.998], [10.268, 8.235, 17.207], [10.08, 2.582, 19.257], [1.53, 0.222, 22.799], [10.274, 8.327, 24.809], [1.597, 9.162, 19.106], [6.78, 7.865, 19.386], [3.277, 1.638, 23.282], [1.653, 6.619, 15.249], [10.314, 9.397, 20.876], [6.779, 0.268, 24.754], [10.227, 1.395, 21.101], [10.275, 6.887, 23.286], [8.499, 9.13, 19.14], [5.033, 6.522, 19.217], [8.524, 5.282, 20.668], [5.026, 8.001, 22.995], [4.993, 9.051, 19.131], [1.562, 0.085, 20.63], [8.39, 1.326, 19.094], [5.027, 9.475, 24.384], [8.538, 5.473, 22.8], [3.276, 0.269, 24.755], [8.523, 7.999, 22.998], [3.512, 2.492, 19.062], [1.479, 1.524, 19.111], [1.387, 6.587, 19.155], [6.773, 8.327, 24.812], [5.026, 2.753, 22.992], [6.778, 5.518, 24.754], [5.027, 4.224, 24.383], [1.492, 5.393, 20.713], [0.105, 3.211, 17.493], [10.279, 5.518, 24.759], [3.277, 5.52, 24.757], [3.277, 8.329, 24.81], [8.538, 0.221, 22.8], [1.529, 5.472, 22.8], [10.279, 0.267, 24.757], [10.306, 8.043, 19.357], [8.343, 3.884, 19.073], [8.527, 2.75, 22.997], [3.269, 6.61, 21.122], [3.262, 9.353, 20.943], [3.064, 4.149, 20.272], [1.526, 8.0, 22.999], [6.779, 7.758, 17.404], [3.268, 7.92, 19.411], [3.275, 6.889, 23.284], [6.774, 6.888, 23.286], [1.527, 9.474, 24.385], [6.82, 6.581, 21.1], [10.412, 4.141, 20.514], [5.221, 1.277, 19.103], [5.031, 0.226, 22.799], [10.279, 3.077, 24.806], [8.527, 9.473, 24.384], [6.775, 3.079, 24.808], [1.53, 2.75, 22.995], [1.529, 4.223, 24.384], [8.525, 10.465, 20.701], [3.279, 3.078, 24.809], [6.768, 9.366, 20.919], [4.975, 5.178, 20.64], [6.776, 1.64, 23.284], [8.649, 6.592, 19.165], [10.224, 0.33, 16.317], [8.53, 4.224, 24.384], [5.011, 10.426, 20.681], [6.803, 1.379, 21.194], [6.781, 2.66, 19.637], [10.278, 1.637, 23.283], [5.028, 5.474, 22.798], [3.33, 1.385, 21.031], [7.972, 8.782, 12.856], [10.248, 6.653, 21.172], [9.824, 1.616, 14.718], [1.52, 4.208, 14.126], [1.32, 1.83, 16.808], [5.214, 3.824, 18.988], [3.445, 0.59, 14.121], [6.161, 4.961, 11.28], [3.108, 2.549, 17.19], [5.054, 9.032, 12.816], [9.574, 5.572, 16.916], [6.736, 4.092, 21.043], [5.441, 5.798, 16.738], [4.443, 6.42, 12.595], [8.1, 0.887, 13.877], [10.028, 8.798, 14.577], [5.571, 0.487, 9.957], [5.37, 2.236, 10.872], [7.276, 10.21, 16.967], [7.975, 4.682, 12.663], [3.239, 7.425, 17.366], [6.775, 3.153, 14.474], [0.758, 7.556, 13.71], [4.496, 9.597, 10.868]]}, "structure_after_r2SCAN": {"cell_angstrom": [10.5, 10.5, 30.0], "elements": "O O O O O Si Si O Si Si Si Si O O O O O O Si O O O Si O Si Si O Si Si O O O O O O Si O O O O Si O O O O Si Si Si O O O Si Si Si O O O O O O O Si O O O Si O O Si Si O O Hf O O O Hf Hf O O O O Hf O O Hf O O Hf O Hf O O O Hf O O O O O Hf Hf O O O O O O O Hf O O O O O O O Hf Hf Hf Hf O O O O O Hf O O Hf Hf O O Hf Hf O O Hf Hf O Hf Hf O O Ba O Mg Ba Mg O Ba Mg O O Ba O Ba O O O O Mg Ba O O O Mg Mg", "tags": "000111011101001011000011101100111010001100010100101011000010011110001111122112112121112111222211122221122222211211121122211122222212112112111221111111111111111111111111", "positions_angstrom": [[0.65, 7.372, 8.641], [7.923, 1.244, 8.87], [8.606, 9.774, 5.857], [-0.032, 3.978, 11.986], [2.896, 0.231, 11.146], [7.966, 6.756, 9.974], [7.054, 9.508, 6.3], [9.958, 6.428, 12.777], [8.096, 2.842, 9.231], [7.769, 4.411, 14.235], [3.577, 5.791, 7.232], [3.163, 7.041, 11.407], [9.646, 9.429, 8.165], [1.666, 3.479, 5.305], [8.932, 8.072, 10.17], [0.365, 2.667, 7.403], [9.571, 2.932, 9.843], [2.278, 5.73, 11.146], [6.63, 6.561, 7.035], [2.725, 1.775, 6.927], [2.504, 6.864, 6.633], [7.392, 6.573, 8.48], [-0.052, 9.536, 15.85], [0.613, 9.376, 10.48], [6.351, 1.764, 13.932], [6.426, 0.661, 8.607], [3.746, 7.897, 10.241], [9.351, 5.212, 11.948], [10.016, 9.482, 6.597], [9.395, 3.806, 5.532], [6.887, 3.342, 10.18], [8.993, 5.539, 10.386], [2.463, 8.052, 12.604], [0.58, 0.2, 6.414], [7.394, 5.752, 15.016], [1.262, 1.297, 7.416], [8.175, 3.65, 7.845], [7.003, 2.709, 5.606], [5.455, 1.844, 12.585], [6.79, 6.808, 11.039], [0.353, 3.848, 6.256], [1.536, 0.612, 8.845], [5.041, 6.431, 7.324], [3.828, 8.154, 14.889], [3.737, 4.37, 6.486], [2.417, 8.044, 15.832], [5.783, 1.675, 5.915], [3.136, 2.977, 5.921], [5.485, 1.007, 15.057], [4.432, 2.27, 5.188], [1.1, 2.004, 14.654], [7.929, 3.869, 6.259], [2.868, 4.629, 10.064], [1.48, 0.286, 10.442], [6.676, 9.743, 7.873], [6.801, 7.912, 6.13], [5.627, 1.62, 7.55], [6.175, 0.134, 5.474], [1.647, 9.492, 15.658], [0.434, 5.36, 6.873], [0.163, 8.031, 6.18], [10.269, 8.552, 9.361], [4.306, 4.1, 10.594], [9.194, 3.771, 14.632], [0.62, 1.437, 11.25], [0.928, 6.899, 7.086], [2.892, 5.455, 8.664], [7.207, 5.324, 6.148], [4.046, 8.043, 13.308], [0.353, 2.96, 10.76], [1.727, 3.469, 10.048], [10.047, 8.493, 17.014], [9.838, 2.972, 19.014], [1.297, 0.642, 22.563], [10.042, 8.747, 24.573], [1.368, 9.546, 18.89], [6.546, 8.268, 19.172], [3.045, 2.059, 23.046], [1.489, 6.924, 15.136], [10.089, 9.808, 20.667], [6.546, 0.689, 24.518], [9.994, 1.816, 20.846], [10.043, 7.307, 23.049], [8.288, 9.514, 18.933], [4.83, 6.926, 19.02], [8.291, 5.674, 20.443], [4.793, 8.422, 22.759], [4.76, 9.455, 18.915], [1.334, 0.478, 20.403], [8.152, 1.717, 18.846], [4.794, 9.895, 24.148], [8.305, 5.893, 22.564], [3.044, 0.69, 24.519], [8.291, 8.419, 22.762], [3.278, 2.921, 18.823], [1.255, 1.885, 18.853], [1.159, 6.969, 18.941], [6.54, 8.748, 24.576], [4.794, 3.173, 22.756], [6.545, 5.938, 24.518], [4.794, 4.645, 24.146], [1.265, 5.787, 20.492], [-0.102, 3.524, 17.232], [10.047, 5.938, 24.523], [3.044, 5.94, 24.521], [3.045, 8.749, 24.574], [8.305, 0.642, 22.564], [1.296, 5.892, 22.564], [10.046, 0.687, 24.521], [10.08, 8.417, 19.176], [8.114, 4.28, 18.822], [8.294, 3.17, 22.761], [3.041, 7.012, 20.896], [3.034, 9.771, 20.734], [2.836, 4.557, 20.036], [1.293, 8.42, 22.762], [6.581, 8.116, 17.184], [3.046, 8.323, 19.223], [3.042, 7.31, 23.048], [6.542, 7.309, 23.049], [1.294, 9.895, 24.148], [6.6, 6.987, 20.875], [10.188, 4.55, 20.235], [4.969, 1.696, 18.861], [4.799, 0.646, 22.563], [10.046, 3.498, 24.57], [8.294, 9.894, 24.148], [6.542, 3.499, 24.572], [1.297, 3.17, 22.759], [1.296, 4.644, 24.148], [8.298, 10.872, 20.469], [3.046, 3.498, 24.573], [6.536, 9.782, 20.683], [4.748, 5.579, 20.423], [6.543, 2.06, 23.048], [8.415, 6.976, 18.954], [9.961, 0.545, 16.18], [8.297, 4.644, 24.148], [4.778, 10.848, 20.446], [6.567, 1.795, 20.95], [6.544, 3.06, 19.388], [10.045, 2.057, 23.046], [4.795, 5.895, 22.562], [3.092, 1.811, 20.784], [7.773, 8.938, 12.816], [10.017, 7.06, 20.94], [9.618, 1.787, 14.595], [1.326, 4.361, 14.454], [1.104, 2.026, 16.716], [4.983, 4.244, 18.744], [3.214, 0.768, 13.938], [6.165, 4.945, 11.254], [2.813, 3.064, 16.956], [4.988, 9.174, 12.708], [9.318, 5.914, 16.761], [6.509, 4.49, 20.797], [5.231, 6.126, 16.592], [4.329, 6.58, 12.592], [7.845, 1.054, 13.857], [9.91, 9.036, 14.372], [5.56, 0.505, 9.942], [5.263, 2.294, 10.764], [7.15, 10.561, 16.75], [7.887, 4.714, 12.57], [3.059, 7.741, 17.228], [6.552, 3.349, 14.403], [0.623, 7.733, 13.546], [4.436, 9.634, 10.779]]}, "run_times": ["melt and quench of 2 cells with the learned potential PET-MAD, 64 runs (168 atoms): 2,081 to 5,093 s each on 4 vCPUs (AMD EPYC, Intel Xeon).", "r²SCAN relaxation, 127 runs (168 atoms): 87 to 958 s each on 16 vCPUs (AMD EPYC, Intel Xeon).", "HSE06 single point, 4 runs (168 atoms): 447 to 773 s each on 16 vCPUs (AMD EPYC, Intel Xeon)."]}